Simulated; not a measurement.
{"formula": "Ti3SnO", "space_group": "Pm-3m", "property": "a calculation that gave no result", "of": {"calculation": "magnetocrystalline anisotropy", "settings": {"functional": "r2SCAN", "self-consistent": false}}, "method": {"name": "magnetocrystalline anisotropy, for the crystal as relaxed in r²SCAN", "program": "dft"}, "notes": ["The remaining notes are on the crystal's structure and ground state.", "r²SCAN can give a metal moments that are too large, or that the real one lacks, and can choose the wrong order."], "caution": "The crystal's structure or ground state is in some doubt; see the notes after the results.", "structure": {"cell": {"a": 4.207}, "sites": [["Ti", "3c", 0, 0.5, 0.5], ["Sn", "1a", 0, 0, 0], ["O", "1b", 0.5, 0.5, 0.5]], "relaxed_in": "r²SCAN", "starting_structure": "a calculated one from the Open Quantum Materials Database"}, "ground_state": {"method": "r²SCAN", "program": "dft", "energy_above_hull_meV_per_atom": 92, "magnetic_order": "ferromagnetic"}, "notes_on_the_results": {"notes": ["No orbital moments are given, since the spins' response to spin–orbit coupling could not be solved. By its cubic symmetry the crystal has no anisotropy of second order.", "The remaining notes are on the crystal's structure and ground state.", "Another structure of this formula, one from OQMD in space group Cmcm, lies 33 meV per atom below the crystal."]}, "run_times": {"this_calculation": ["r²SCAN single point with force-theorem magnetic anisotropy, stopped by an error (5 atoms, 500 k-points, spin-polarised): 6 s on 16 vCPUs (AMD EPYC)."]}}